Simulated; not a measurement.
{"step": "Si–H + H in a bond of the channel → bare Si + H₂, in a cell of charge −1", "site": "a dangling bond on Si, backed by two C and one N", "place": "0.6 Å into the 4H-SiC from interface 1, 4H-SiC(11-20) under nitrided SiO₂", "stack": "nitrided SiO₂ on 4H-SiC(11-20)", "series": ["H that takes the H off one passivated site (at H162, a dangling bond on Si, backed by two C and one N) in a stack of nitrided SiO₂ on 4H-SiC(11-20), by that H", "the step X–H + H in a bond of the channel → bare X + H₂, in a cell of charge −1 (X is the site's own atom), at the dangling bonds in a stack of nitrided SiO₂ on 4H-SiC(11-20)"], "model": "The clean cell has 251 atoms and is 10.7 × 10.1 Å in the plane. It repeats 15 Å of 4H-SiC and 12 Å of amorphous SiO₂, with no vacuum. In the plane the 4H-SiC has r²SCAN's lattice constant (a = 3.078 Å). The film is one small, fully bonded network of about 2.3 g/cm³, which stands in for the glass. Each face has seven Si–O and one C–Si bonds to the film, with six threefold N atoms in place of C. The cell is one of 48 networks that were annealed by switching bonds under a model of springs, with four H atoms on chosen sorts of site. The learned potential PET-MAD relaxed the lowest, and r²SCAN chose among eight for a low energy, a clean gap, a small field in the channel and a usual density. The cell was aged until 47 anneals and pushes with PET-MAD proposed nothing that r²SCAN put 0.01 eV lower. r²SCAN then relaxed its atoms and its period. A real interface has many local structures, and this is only one.", "method": "Plane-wave PAW DFT in our DFT code, with waves that fade out about a cutoff of 510 eV and end at 561, the one k-point (¼, ¼, ¼) and 0.01 eV of Gaussian smearing. A model of springs sketched routes for this step, with its possible partners and the sides from which they meet. A learned potential followed those, and proposed 3 routes. The meta-GGA r²SCAN took a single point at each one's top, and relaxed the ends of each, with all atoms free in a fixed lattice. It ran a climbing-image nudged elastic band of five inner images on 2 of them, and the one with about the lowest top is given, with a preference for the named bonds and for low ends. The values in the screened hybrid HSE06 and the double range-separated hybrid HISS are single points on r²SCAN's structures. A charge's periodic images are removed by this study's own solution of Komsa and Pasquarello's model for layered dielectrics. A band edge is the bulk's in the same functional, lined up by the potential in its layer. Every functional's start, top and end were solved with a search for lower electronic states. This is one step at one site of one model, and another mechanism can be lower. The energies have no vibrations, tunnelling or temperature.", "known_errors": "Against 10 measured activation energies of H₂'s reaction with dangling bonds and of the H's loss, with zero-point terms, HSE06 was 0.35 eV off on average (16% of their size). That missed our marks, but beat predicting no change between like cases. The others' mean misses were: HISS 0.36 eV (17%), r²SCAN 0.39 eV (18%). At the Si and Ge of a channel, its barriers counted from H₂ in the gas were on average 0.33 eV too low (21%), and its energies to free an H atom 0.48 eV too high (18%). Some of the measured barriers count from H₂ dissolved in the oxide, which could move that first error by 0.1 eV (6%) either way. Those are all in Si, SiGe, SiC or SiO₂, and no other material's, passivant's or step's energy was checked. In 162 cases drawn at random, a wider search from another seed found a top over 0.1 eV lower in r²SCAN for 11, by up to 1.05 eV (65% of its barrier). In 124 cases, VASP's r²SCAN barrier on the same structures differed by 0.01 eV on average (0.9%). A site alone was relaxed once from the clean stack's structure, with no search for lower forms. ", "notes": ["In r²SCAN the path passes a well of at least 0.71 eV, so it is more than one step, and only one of its tops was climbed.", "The hybrids' values are single points on r²SCAN's path.", "In HSE06 and HISS the top has an electron in the stack's own bands, or on atoms further from the site. Its energy then may depend on this thin cell, so no barrier or reaction energy uses it.", "In r²SCAN the top has two electrons in the stack's own bands, or on atoms further from the site. Its energy then may depend on this thin cell, so no barrier or reaction energy uses it."], "conventions": "The reaction energy is the end's less the start's. Each is this route's own local minimum, with the reactants or the products side by side, and their lowest form can lie well under it. Atoms keep their numbers in the clean stack, but for added ones and the site's own H, which follow those, and z runs across the layers. Each near atom is given in one periodic image, so a bond may cross the cell's edge. An IAO charge is an atom's charge in our DFT code's intrinsic atomic orbitals. This thin cell's gap is wider than the bulk's, so it can hold a carrier on atoms that it would leave in a thick layer.", "bonds_in_r²SCAN": {"broken": ["Si137–H253", "C144–H253", "Si157–H252"], "formed": ["Si137–C144", "H252–H253"]}, "reaction_energy_eV": {"HSE06": -1.3, "HISS": -1.31, "r²SCAN": -1.33}, "eV over the neutral dangling bond alone, H₂ in the gas and an electron at the conduction edge of 4H-SiC": {"start": {"HSE06": 1.18, "HISS": 1.05, "r²SCAN": 1.28}, "end": {"HSE06": -0.12, "HISS": -0.26, "r²SCAN": -0.04}}, "agreement_of_the_functionals": {"all_give_the_reaction_energy_one_sign": true}, "paths": {"r²SCAN": {"distance_along_it_angstrom": [0.0, 1.33, 2.71, 4.02, 5.93, 8.77, 11.49], "uncorrected_energy_eV": [0.0, 1.56, -0.07, -0.88, -0.17, -1.06, -1.34], "lengths_angstrom": {"Si137–C144": [2.9, 2.1, 1.86, 1.85, 1.87, 1.86, 1.86], "Si137–H253": [1.82, 1.93, 2.39, 3.0, 2.97, 5.11, 5.77], "C144–H253": [1.08, 1.12, 1.13, 2.19, 2.53, 4.2, 5.24], "Si157–H252": [1.48, 1.48, 1.49, 1.5, 1.91, 2.26, 2.73], "H252–H253": [3.01, 2.16, 2.27, 2.06, 0.8, 0.77, 0.75]}}}, "hydrogen's_vibrations_in_r²SCAN": {"moving_atoms_with_all_others_held": ["H252", "H253"], "harmonic_modes_per_cm": {"start": [588, 696, 754, 804, 2196, 3086], "top": [619, 791, 812, 867, 2179, 2544], "end": [301, 346, 549, 554, 587, 4258]}, "note": "The top's unstable mode needs atoms that are held here, so it isn't among these, and the top's zero-point term keeps a mode too many.", "zero_point_energy_to_add_eV": {"barrier": {"H": -0.019, "D": -0.014}, "reverse_barrier": {"H": 0.075, "D": 0.053}, "reaction_energy": {"H": -0.095, "D": -0.067}}}, "electrons_in_HSE06": {"gap of 4H-SiC, eV": 3.13, "start": {"iao_charges": {"H252": -0.12, "H253": 0.13, "Si157": 1.05, "Si137": 0.76, "C144": -0.97}, "localised orbitals over the valence edge of 4H-SiC": [{"eV": 2.04, "spin": "both", "filling": 1.0, "largest_shares": {"Si137": 0.22, "Si149": 0.09, "N156": 0.07, "Si131": 0.07}}]}, "top": {"iao_charges": {"H252": -0.12, "H253": 0.24, "Si157": 1.05, "Si137": 1.11, "C144": -1.07}, "hirshfeld_spins": {"Si137": 0.09, "Si125": -0.07, "Si131": 0.07, "Si149": 0.07}}, "end": {"iao_charges": {"H252": 0.02, "H253": -0.05, "Si157": 0.39, "Si137": 1.17, "C144": -1.05}, "localised orbitals over the valence edge of 4H-SiC": [{"eV": 2.25, "spin": "both", "filling": 1.0, "largest_shares": {"Si157": 0.49, "H252": 0.08}}]}}, "ends_in_r²SCAN": {"start": [{"atom": "H252", "bonds_angstrom": {"Si157": 1.481}}, {"atom": "H253", "bonds_angstrom": {"C144": 1.08, "Si137": 1.824}, "bond_angles_degrees": [172.6]}, {"atom": "Si157", "bonds_angstrom": {"H252": 1.481, "N148": 1.762, "C144": 1.868, "C158": 1.904}, "bond_angles_degrees": [97.4, 109.0, 109.3, 111.1, 112.4, 117.3]}, {"atom": "Si137", "bonds_angstrom": {"N156": 1.741, "H253": 1.824, "C124": 1.856, "C138": 1.858}, "bond_angles_degrees": [84.9, 87.0, 88.6, 113.5, 119.9, 125.7]}, {"atom": "C144", "bonds_angstrom": {"H253": 1.08, "Si157": 1.868, "Si143": 1.874, "Si125": 1.885}, "bond_angles_degrees": [102.0, 105.8, 106.7, 112.5, 113.1, 115.4]}], "end": [{"atom": "H252", "bonds_angstrom": {"H253": 0.748}}, {"atom": "H253", "bonds_angstrom": {"H252": 0.748}}, {"atom": "Si157", "bonds_angstrom": {"N148": 1.881, "C158": 2.027, "C144": 2.041}, "bond_angles_degrees": [94.6, 101.0, 107.0]}, {"atom": "Si137", "bonds_angstrom": {"N156": 1.763, "C144": 1.86, "C138": 1.897, "C124": 1.904}, "bond_angles_degrees": [101.3, 109.5, 110.0, 110.3, 110.4, 115.0]}, {"atom": "C144", "bonds_angstrom": {"Si137": 1.86, "Si125": 1.878, "Si143": 1.882, "Si157": 2.041}, "bond_angles_degrees": [105.5, 108.2, 108.3, 109.4, 111.6, 113.8]}]}, "near_atoms_in_r²SCAN_angstrom": {"start": {"H253": [-0.1, 0.33, -1.04], "C144": [0.94, 0.03, -1.06], "Si137": [-1.78, 1.03, -1.12], "Si157": [1.74, 0.75, 0.47], "N156": [-2.09, 0.05, 0.29], "H252": [1.12, 0.24, 1.72], "Si143": [0.8, -1.84, -1.1], "Si155": [-1.96, -1.67, 0.28], "C142": [-1.01, -2.39, -1.16], "N160": [1.71, -2.53, 0.26], "C138": [-1.03, 2.73, -1.1], "C158": [1.67, 2.65, 0.45], "Si125": [1.64, 0.73, -2.66], "N148": [3.32, -0.01, 0.27], "C124": [-1.98, 0.12, -2.72], "Si147": [3.3, -1.77, 0.46], "Si149": [-3.67, 0.94, 0.27], "O228": [-0.89, -0.64, 3.62], "C128": [1.63, -2.42, -2.68], "C116": [3.4, 0.12, -2.68], "Si129": [4.24, 0.71, -1.09], "Si131": [-2.9, 3.2, -1.08], "Si117": [-3.76, 0.8, -2.61], "O220": [-0.92, 1.95, 4.11], "C136": [-4.69, 0.12, -1.09], "Si183": [-1.51, 0.51, 4.54], "O194": [2.17, 3.04, 3.32], "C118": [-3.76, 2.68, -2.71], "O231": [3.73, -0.59, 4.04], "O199": [0.93, -1.52, 5.84], "Si185": [2.53, 2.99, 4.89], "O244": [3.0, 1.51, 5.35], "Si184": [4.29, 0.64, 4.9]}, "top, those over 0.1 Å from the start": {"H253": [0.0, 0.0, 0.0], "C144": [0.66, 0.07, -0.91], "Si137": [-1.28, 0.84, -1.18], "N156": [-2.11, 0.1, 0.18], "H252": [1.2, 0.3, 1.78]}, "end, those over 0.1 Å from the start": {"H253": [1.34, 0.36, 4.12], "C144": [0.69, 0.11, -1.08], "Si137": [-1.06, 0.75, -1.12], "Si157": [1.58, 0.66, 0.67], "N156": [-2.11, 0.12, 0.15], "H252": [1.28, 0.4, 3.37], "Si149": [-3.69, 0.85, 0.36], "O228": [-1.05, -0.63, 3.68]}}, "other_routes_in_r²SCAN": ["Its top lies 0.31 eV under the given one's, and in it Si174–H252 also forms and H252–H253 doesn't change as named."], "run_times": ["r²SCAN relaxation in our DFT code (251 atoms): 35 s on 16 vCPUs (AMD EPYC).", "r²SCAN single point with a search for lower states in our DFT code, 2 runs (250 to 251 atoms): 76 to 155 s each on 16 vCPUs (AMD EPYC).", "sketches of the reaction's routes from a model of springs: 6 s on 2 vCPUs (Intel Xeon).", "searches for saddles and their ends with a learned potential, and not DFT (252 atoms): 133 s on one shared H100.", "r²SCAN single point in our DFT code, 3 runs (252 atoms): 44 to 64 s each on 16 vCPUs (AMD EPYC, Intel Xeon, Intel Xeon 6975P-C).", "r²SCAN relaxation of a reaction's end in our DFT code, 7 runs (250 to 252 atoms): 64 to 116 s each on 16 vCPUs (AMD EPYC, Intel Xeon).", "r²SCAN elastic band in our DFT code, 2 runs (252 atoms): 1,226 to 3,252 s each on 16 vCPUs (Intel Xeon, Intel Xeon 6975P-C).", "r²SCAN single point with a search for lower states in our DFT code, 3 runs (252 atoms): 10 to 34 s each on one H100.", "HSE06 single point with a search for lower states in our DFT code (252 atoms): 2,244 s on 16 vCPUs (Intel Xeon).", "HSE06 single point with a search for lower states in our DFT code, 4 runs (250 to 252 atoms): 26 to 32 s each on one H100.", "HISS single point with a search for lower states in our DFT code, 5 runs (250 to 252 atoms): 42 to 86 s each on one H100.", "r²SCAN displacements of hydrogen in our DFT code, 3 runs (252 atoms): 195 to 364 s each on 16 vCPUs (AMD EPYC, Intel Xeon)."]}